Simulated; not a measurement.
{"material": "amorphous SiO₂/largely crystalline HfO₂ with an oxide layer of 50% B and 50% Sc", "family": "dipole layers between amorphous silica and largely crystalline hafnia", "design": {"dopant": "B", "codopant": "Sc", "share": 50}, "added_cations_1e14_per_cm2": {"B": 3.63, "Sc": 3.63}, "method": "Learned potentials made this structure. NEP89 quenched the two films, and PET-MAD relaxed them, and then, with every mass set to 25 u, melted the middle of the stack at 5000 K, held it at 3200 K for 4.5 ps, cooled it to 1400 K in 9 ps and then to 100 K, and relaxed it. r²SCAN at 500 eV (PAW, Γ point, dipole correction) then relaxed it for up to 12 steps, towards 0.12 eV/Å. Atoms tagged 0 stayed where the potentials put them, and those tagged 2 moved as one body. The undoped stacks' and crystalline oxides' values were calculated beforehand in the DFT code, with the same PAW files. A threshold shift is the vacuum step of a blank, which is the same stack with a layer of HfO₂, less this stack's.", "check_against_measurements": "This method missed its check: for six elements, differences between mean shifts were 0.32 V off, where 0.25 was allowed and predicting no change gives 0.44. That supports a large change's direction, and not its size. The other quantities are unchecked. No measured shift was compared for B. Measured with Sc alone, in other stacks: −0.05 V for a whole film of its oxide, with fixed charge taken out (Adachi et al., ECS Transactions 11(4), 157, 2007).", "limits": "There is no silicon channel, gate metal or fixed charge, and the layer was put at the interface by hand. The potentials have no explicit long-range electrostatics. PET-MAD's energies favour large dipoles more than r²SCAN's do, so it probably exaggerates differences between layers. The slab's free faces can set its gap. The melt's height is fixed by an assumed volume for each oxide, which the added thickness mostly repeats.", "note": "This is one small glass. Its step scatters from glass to glass by 0.6 to 1.2 V, depending on the layer, so only the mean of many is a prediction. A state's shares are as the DFT code divides it among the atoms, and another division would give other shares.", "zero_of_the_shifts": "The blank only adds HfO₂ to HfO₂, which should shift nothing, yet its vacuum step lies 0.26 ± 0.05 V from that of the stack with no layer, for an unknown cause. So the zero of these shifts is unsure by about that much, and those from the blank were mostly more negative than the measured ones. This layer's mean shift is negative from the blank and positive from the stack with no layer, so the calculation doesn't show which way it moves a threshold.", "threshold_shift_of_all_cells_V": {"mean": -0.208, "standard_error": 0.075, "cells": 126, "mean_from_the_stack_with_no_layer": 0.061}, "r2SCAN": {"vacuum_step_hafnia_less_silica_eV": -0.698, "slab_gap_eV": 3.769, "highest_filled_state_shares": {"O": 0.94, "Si": 0.0, "Hf": 0.01, "Sc": 0.02, "B": 0.03}, "lowest_empty_state_shares": {"O": 0.25, "Si": 0.01, "Hf": 0.14, "Sc": 0.59, "B": 0.01}, "threshold_shift_V": -1.156, "largest_force_left_eV_per_angstrom": 0.099, "dopants": {"B": {"effective_coordination_number": 2.9, "oxygen_bond_angstrom": 1.369, "share_of_its_oxygens_on_Si": 0.09, "share_of_its_oxygens_on_Hf": 0.64}, "Sc": {"effective_coordination_number": 4.36, "oxygen_bond_angstrom": 2.044, "share_of_its_oxygens_on_Si": 0.56, "share_of_its_oxygens_on_Hf": 0.44}}, "Si_O_Si_bridges": 41, "oxygens_on_one_Si": 14, "O_O_bonds": 0}, "structure_from_the_learned_potentials": {"cell_angstrom": [10.5, 10.5, 29.0], "elements": "O O O O O O O O O O Si O O Si O Si O Si Si Si O O Si O Si Si O O O O O O O O O Si Si Si Si O O O O Si Si Si Si O O O O O O Si O Si Si Si O Si Si O O O Si O O O O O O O Hf O O Hf O O O Hf Hf O Hf O Hf Hf Hf Hf O Hf O O Hf O O O Hf Hf Hf O O O O O O O O O O O O Hf Hf O Hf Hf O O O Hf O O Hf O O O O O Hf O O O O O O Hf O O Hf O O O O Hf O O Sc Sc O B B O O O O O O B Sc O B O O Sc", "tags": "00000010100110011001011100111000000101111111001101010010101110101011111111121122221111221121212211222221111222121122121111112121212212212211222211111111111111111111", "positions_angstrom": [[5.554, 1.892, 6.434], [6.562, 4.452, 5.925], [10.26, 9.547, 7.871], [0.335, 1.472, 8.99], [4.855, 10.169, 7.798], [3.696, 0.195, 5.457], [9.097, 2.77, 11.364], [0.95, 10.071, 5.544], [1.355, 8.376, 12.542], [6.982, 8.707, 7.899], [5.445, 3.518, 6.728], [4.861, 9.289, 16.285], [5.369, 10.378, 12.576], [2.313, 3.588, 6.361], [0.058, 5.784, 8.136], [3.534, 7.08, 9.757], [2.416, 5.272, 12.877], [0.138, 5.9, 6.522], [1.889, 1.726, 8.593], [6.224, 9.718, 17.152], [4.656, 7.613, 8.703], [2.475, 6.023, 9.1], [8.596, 8.736, 13.161], [7.964, 3.242, 9.17], [2.177, 0.62, 5.917], [10.296, 10.442, 9.199], [7.632, 5.086, 13.389], [3.593, 3.675, 11.179], [7.137, 0.292, 16.307], [8.821, 9.131, 5.84], [3.919, 3.954, 6.27], [5.776, 3.847, 8.318], [0.394, 7.495, 6.172], [2.238, 0.575, 7.526], [6.264, 9.827, 5.658], [4.153, 0.406, 13.477], [7.304, 8.705, 6.285], [2.696, 2.34, 11.4], [0.896, 5.825, 9.481], [9.675, 6.119, 14.793], [8.786, 0.516, 9.621], [6.682, 5.018, 10.641], [0.469, 7.07, 10.414], [3.717, 5.072, 11.996], [7.601, 5.665, 6.368], [6.919, 4.729, 9.122], [6.493, 10.38, 11.416], [4.593, 1.166, 14.881], [7.612, 5.646, 7.99], [4.132, 6.307, 11.048], [9.173, 5.46, 5.921], [7.742, 9.574, 12.08], [2.057, 3.175, 7.909], [10.387, 9.056, 6.328], [0.469, 9.703, 10.439], [5.102, 0.3, 6.314], [9.004, 5.827, 13.315], [5.566, 8.991, 8.664], [4.983, 4.776, 13.031], [1.253, 8.384, 10.964], [8.238, 1.983, 10.121], [7.103, 7.134, 5.831], [3.215, 9.712, 14.092], [1.957, 2.213, 5.495], [10.466, 3.654, 11.525], [1.336, 4.87, 6.011], [5.899, 9.542, 10.155], [8.975, 7.275, 12.558], [3.305, 1.41, 12.545], [2.72, 8.393, 10.254], [2.734, 1.594, 9.962], [6.884, 1.439, 10.947], [3.051, 2.96, 19.117], [2.295, 6.623, 17.528], [8.375, 7.09, 19.852], [1.382, 7.326, 22.01], [0.974, 7.335, 19.831], [6.086, 3.058, 17.541], [8.381, 5.961, 23.486], [10.132, 4.661, 23.115], [4.884, 2.077, 22.013], [4.884, 5.958, 23.482], [10.106, 1.232, 19.319], [8.269, 1.834, 19.888], [8.658, 7.208, 16.265], [4.149, 9.787, 19.865], [6.63, 9.91, 23.112], [6.634, 4.665, 23.113], [9.958, 1.683, 15.284], [5.501, 4.963, 17.033], [6.63, 8.438, 21.72], [9.957, 2.163, 17.58], [1.381, 2.076, 22.014], [8.613, 4.366, 19.275], [1.38, 8.766, 23.535], [8.38, 0.708, 23.49], [3.298, 0.352, 16.243], [1.284, 8.952, 14.43], [10.13, 9.912, 23.113], [3.133, 3.187, 21.729], [10.132, 3.188, 21.727], [8.379, 8.767, 23.532], [4.885, 3.518, 23.54], [4.95, 6.9, 17.523], [10.191, 8.859, 16.107], [7.292, 5.947, 16.925], [1.396, 2.048, 19.882], [4.878, 0.708, 23.485], [10.132, 8.437, 21.723], [3.132, 8.439, 21.723], [1.644, 0.92, 15.183], [8.381, 7.326, 22.008], [3.63, 7.535, 16.197], [10.004, 6.823, 17.68], [4.881, 7.326, 22.008], [3.133, 4.661, 23.115], [5.503, 10.313, 18.491], [1.382, 5.957, 23.483], [10.28, 9.925, 18.688], [6.538, 7.011, 19.015], [5.962, 5.106, 19.096], [3.127, 1.669, 17.671], [9.988, 5.76, 19.439], [2.636, 9.448, 18.863], [8.382, 3.518, 23.54], [7.242, 8.479, 17.511], [10.129, 5.909, 21.528], [4.82, 2.423, 19.905], [8.382, 2.075, 22.015], [3.496, 4.567, 17.836], [1.381, 3.515, 23.543], [3.124, 0.66, 21.529], [6.902, 2.249, 13.596], [3.132, 5.91, 21.529], [10.127, 0.659, 21.53], [0.94, 8.416, 18.162], [4.881, 8.766, 23.536], [6.629, 0.66, 21.529], [6.893, 3.289, 19.331], [1.447, 4.746, 18.883], [1.379, 0.707, 23.487], [6.633, 5.91, 21.525], [6.634, 3.188, 21.726], [3.13, 9.913, 23.113], [2.235, 9.095, 16.428], [4.499, 6.046, 15.077], [8.993, 10.267, 15.451], [1.186, 5.231, 14.351], [7.926, 8.519, 14.663], [9.347, 2.429, 16.395], [0.844, 2.039, 15.151], [8.251, 3.076, 16.119], [1.178, 2.663, 11.915], [5.424, 3.976, 15.206], [1.2, 3.334, 15.062], [1.901, 7.098, 14.915], [0.497, 4.457, 10.241], [4.959, 4.955, 14.401], [6.532, 2.232, 15.466], [4.986, 7.962, 19.933], [2.377, 5.387, 18.106], [9.864, 9.686, 13.645], [10.185, 4.788, 12.718], [6.824, 3.668, 12.331]]}, "structure_after_r2SCAN": {"cell_angstrom": [10.5, 10.5, 29.0], "elements": "O O O O O O O O O O Si O O Si O Si O Si Si Si O O Si O Si Si O O O O O O O O O Si Si Si Si O O O O Si Si Si Si O O O O O O Si O Si Si Si O Si Si O O O Si O O O O O O O Hf O O Hf O O O Hf Hf O Hf O Hf Hf Hf Hf O Hf O O Hf O O O Hf Hf Hf O O O O O O O O O O O O Hf Hf O Hf Hf O O O Hf O O Hf O O O O O Hf O O O O O O Hf O O Hf O O O O Hf O O Sc Sc O B B O O O O O O B Sc O B O O Sc", "tags": "00000010100110011001011100111000000101111111001101010010101110101011111111121122221111221121212211222221111222121122121111112121212212212211222211111111111111111111", "positions_angstrom": [[5.554, 1.892, 6.434], [6.562, 4.452, 5.925], [10.26, 9.547, 7.871], [0.335, 1.472, 8.99], [4.855, 10.169, 7.798], [3.696, 0.195, 5.457], [9.143, 2.805, 11.361], [0.95, 10.071, 5.544], [1.414, 8.414, 12.526], [6.982, 8.707, 7.899], [5.445, 3.518, 6.728], [5.004, 9.538, 16.234], [5.47, 10.453, 12.586], [2.313, 3.588, 6.361], [0.058, 5.784, 8.136], [3.524, 7.106, 9.74], [2.439, 5.396, 12.835], [0.138, 5.9, 6.522], [1.889, 1.726, 8.593], [6.374, 9.978, 17.071], [4.656, 7.613, 8.703], [2.482, 6.031, 9.09], [8.704, 8.864, 13.077], [7.977, 3.288, 9.194], [2.177, 0.62, 5.917], [10.296, 10.442, 9.199], [7.679, 5.261, 13.36], [3.591, 3.757, 11.149], [7.284, 0.525, 16.195], [8.821, 9.131, 5.84], [3.919, 3.954, 6.27], [5.776, 3.847, 8.318], [0.394, 7.495, 6.172], [2.238, 0.575, 7.526], [6.264, 9.827, 5.658], [4.261, 0.523, 13.467], [7.304, 8.705, 6.285], [2.729, 2.403, 11.39], [0.907, 5.83, 9.477], [9.767, 6.296, 14.747], [8.791, 0.549, 9.609], [6.671, 5.067, 10.625], [0.488, 7.068, 10.421], [3.736, 5.148, 11.969], [7.601, 5.665, 6.368], [6.919, 4.729, 9.122], [6.531, 10.424, 11.375], [4.691, 1.332, 14.84], [7.612, 5.646, 7.99], [4.161, 6.377, 11.027], [9.173, 5.46, 5.921], [7.808, 9.636, 11.991], [2.057, 3.175, 7.909], [10.387, 9.056, 6.328], [0.442, 9.699, 10.444], [5.102, 0.3, 6.314], [9.08, 5.953, 13.289], [5.566, 8.991, 8.664], [5.007, 4.869, 12.998], [1.261, 8.396, 10.956], [8.267, 2.019, 10.13], [7.103, 7.134, 5.831], [3.328, 9.818, 14.06], [1.957, 2.213, 5.495], [10.507, 3.695, 11.548], [1.336, 4.87, 6.011], [5.895, 9.566, 10.147], [9.081, 7.389, 12.507], [3.417, 1.504, 12.509], [2.706, 8.424, 10.204], [2.732, 1.63, 9.966], [6.903, 1.482, 10.921], [3.21, 3.301, 19.024], [2.493, 6.974, 17.519], [8.551, 7.465, 19.764], [1.556, 7.735, 21.918], [1.15, 7.73, 19.754], [6.282, 3.346, 17.48], [8.555, 6.37, 23.394], [10.306, 5.07, 23.023], [5.058, 2.486, 21.921], [5.058, 6.367, 23.39], [10.284, 1.593, 19.232], [8.456, 2.2, 19.803], [8.798, 7.466, 16.21], [4.328, 10.17, 19.78], [6.804, 10.319, 23.02], [6.808, 5.074, 23.021], [10.126, 1.879, 15.256], [5.672, 5.244, 16.967], [6.804, 8.847, 21.628], [10.137, 2.556, 17.507], [1.555, 2.485, 21.922], [8.752, 4.749, 19.236], [1.554, 9.175, 23.443], [8.554, 1.117, 23.398], [3.414, 0.585, 16.262], [1.388, 9.111, 14.381], [10.304, 10.321, 23.021], [3.307, 3.596, 21.637], [10.306, 3.597, 21.635], [8.553, 9.176, 23.44], [5.059, 3.927, 23.448], [5.137, 7.188, 17.43], [10.313, 9.15, 16.002], [7.468, 6.193, 16.859], [1.558, 2.421, 19.794], [5.052, 1.117, 23.393], [10.306, 8.846, 21.631], [3.306, 8.848, 21.631], [1.81, 1.13, 15.138], [8.555, 7.735, 21.916], [3.797, 7.784, 16.109], [10.186, 7.143, 17.6], [5.055, 7.735, 21.916], [3.307, 5.07, 23.023], [5.688, 10.651, 18.389], [1.556, 6.366, 23.392], [10.49, 10.302, 18.569], [6.695, 7.306, 18.982], [6.098, 5.408, 19.031], [3.292, 2.009, 17.589], [10.151, 6.112, 19.374], [2.848, 9.865, 18.714], [8.557, 3.928, 23.448], [7.388, 8.744, 17.443], [10.303, 6.318, 21.436], [4.976, 2.748, 19.816], [8.556, 2.484, 21.923], [3.649, 4.892, 17.747], [1.555, 3.924, 23.451], [3.298, 1.069, 21.437], [7.028, 2.391, 13.563], [3.306, 6.32, 21.437], [10.301, 1.068, 21.438], [1.099, 8.748, 18.065], [5.055, 9.175, 23.444], [6.803, 1.069, 21.437], [7.048, 3.606, 19.275], [1.614, 5.104, 18.837], [1.553, 1.116, 23.395], [6.807, 6.319, 21.433], [6.808, 3.597, 21.634], [3.304, 10.322, 23.021], [2.36, 9.316, 16.356], [4.625, 6.268, 14.988], [9.105, 10.521, 15.292], [1.263, 5.424, 14.35], [8.044, 8.69, 14.586], [9.506, 2.708, 16.314], [1.005, 2.241, 15.124], [8.4, 3.312, 15.981], [1.222, 2.71, 11.954], [5.502, 4.171, 15.177], [1.344, 3.542, 15.054], [2.0, 7.269, 14.914], [0.532, 4.458, 10.238], [5.033, 5.131, 14.355], [6.648, 2.458, 15.43], [5.158, 8.336, 19.834], [2.551, 5.729, 18.06], [9.959, 9.853, 13.515], [10.218, 4.861, 12.708], [6.866, 3.818, 12.325]]}, "run_times": ["melt and quench of 2 cells with the learned potential PET-MAD, 64 runs (164 atoms): 2,344 to 6,112 s each on 4 vCPUs (AMD EPYC, Intel Xeon).", "r²SCAN relaxation, 128 runs (164 atoms): 100 to 1,274 s each on 16 vCPUs (AMD EPYC, Intel Xeon).", "HSE06 single point, 4 runs (164 atoms): 484 to 896 s each on 16 vCPUs (AMD EPYC, Intel Xeon)."]}